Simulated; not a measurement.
{"formula": "BaSi4O9", "space_group": "P-6c2", "property": "electronic permittivity and Born charges", "method": {"name": "HSE06 perturbation theory, with the ions held, on the structure from r²SCAN", "program": "dft", "known_error": "In our tests of HSE06 on 19 crystals without moments, the electronic permittivity was typically 2% from the measured one, and at worst 35% too low."}, "notes": ["The indices and the reflectance, at normal incidence, hold well below the gap and above the vibrations, and the polarisability is by Clausius and Mossotti's relation. A single permittivity is a mean over directions, and the single index and the reflectance follow from the mean electronic permittivity. The principal indices are listed lowest first, and the birefringence is their spread.", "Tensors have x along a and y in the plane of a and b, and a Born tensor is that of the atom at its site's listed position, with a row for each direction of the field. An element's sites are numbered in the structure's order.", "The structure's stability wasn't tested in HSE06.", "The remaining notes are on the crystal's structure and ground state.", "The gap in r²SCAN is typically 20 to 30% too narrow, by our tests."], "structure": {"cell": {"a": 6.511, "c": 9.376}, "sites": [["Ba", "2a", 0, 0, 0], ["Si", "2c", "1/3", "2/3", 0], ["Si", "6k", 0.4544, 0.0328, 0.25], ["O", "6k", 0.4024, 0.2567, 0.25], ["O", "12l", 0.1103, 0.4395, 0.107]], "relaxed_in": "r²SCAN", "starting_structure": "a calculated one from the Materials Project"}, "values": {"electronic_permittivity": 2.7, "refractive_index": 1.64, "principal_refractive_indices": [1.627, 1.65, 1.65], "birefringence": 0.023, "reflectance_below_the_gap": 0.059, "electronic_polarisability_Å3_per_formula_unit": 14.8, "electronic_permittivity_tensor": [[2.72, 0, 0], [0, 2.72, 0], [0, 0, 2.65]], "born_charges_e": [{"site": "Ba", "mean": 2.73, "tensor": [[2.93, 0, 0], [0, 2.93, 0], [0, 0, 2.32]]}, {"site": "Si1", "mean": 4.06, "tensor": [[3.87, 0, 0], [0, 3.87, 0], [0, 0, 4.44]]}, {"site": "Si2", "mean": 3.27, "tensor": [[3.1, 0.06, 0], [0.11, 3.58, 0], [0, 0, 3.12]]}, {"site": "O1", "mean": -1.78, "tensor": [[-1.55, 0.33, 0], [0.35, -2.67, 0], [0, 0, -1.13]]}, {"site": "O2", "mean": -1.87, "tensor": [[-1.66, -0.19, 0.58], [-0.23, -1.84, 0.24], [0.57, 0.2, -2.12]]}]}, "ground_state": {"method": "r²SCAN", "program": "dft", "energy_above_hull_meV_per_atom": 9, "magnetic_order": "none"}, "run_times": {"this_property": ["HSE06 single point (28 atoms, 18 k-points): 88 s on 16 vCPUs (Intel Xeon).", "HSE06 DFPT permittivity and Born charges with their ground state (28 atoms, 18 k-points): 4.2 min on 16 vCPUs (Intel Xeon).", "Together these used 90 vCPU-minutes."]}}